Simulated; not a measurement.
{"material": "amorphous Hf₇₄Al₂₆ oxynitride with 34% N", "family": "amorphous high-κ oxides", "design": {"base": "Hf", "second": "Al", "second_percent": 26, "third": null, "third_percent": 0, "fourth": null, "fourth_percent": 0, "nitrogen": 34}, "nominal_atomic_percent": {"Al": 10.01, "Hf": 28.48, "N": 20.91, "O": 40.6}, "method": "One cell of this glass, which learned potentials quenched from the melt and DFT then relaxed. One cell's values scatter about the glass's. Springs kept the hot anions from pairing. So fast a quench leaves more disorder than a real glass has, and the composition may really crystallise or unmix. VASP then calculated the cells in r²SCAN+rVV10 at one k-point, without spin. A cell counts as relaxed if no force is over 0.15 eV/Å. A learned potential proposes how the ions follow a strain or a field, and directions in which it slides are pinned. That can leave one cell's modulus a fifth too high. The moduli are Voigt's averages, an upper bound. Neighbours are counted within 1.32 times the cation's usual distance to its three nearest anions, and their means are over the cations. The mean bond length averages each kind of bond's median. The formation energy is from the elements' crystals and molecules, whose runs had their own cutoff and k-meshes, with no correction. The electrons' responses are plain r²SCAN's. The spectrum is of independent electrons on a finer mesh, with the empty bands raised by HSE06's shift. Tauc's line is fitted where α is 30,000 to 200,000 per cm, and no gap is given where it ends well below the cells' lowest transitions. The index is at 633 nm, from ε∞ in a finite field, with that spectrum's dispersion.", "check_against_measurements": {"summary": "Against measurements on dense films and bulk glasses of oxides and oxynitrides, this method's mean error, and its root-mean-square error in a change, were: density 1% low and 5% (45 cases); Young's modulus 18% low and 21% (29 cases); index 1% high and 3% (34 cases); dielectric constant κ 3% low and 37% (76 cases); Tauc gap 13% low and 23% (31 cases, and 1 with no value). Over amorphous materials of all sorts, they were 1% high and 2% for 50 bond lengths, and 1% high and 13% for 53 coordination numbers. No formation energy or thermal conductivity was compared.", "properties": {"density": {"bar": "met", "least_change_taken_as_resolved": "12%"}, "Young's modulus": {"bar": "missed, with an error in a change of 21% (23% among films), against a bar of 11% and 64% for predicting no change", "least_change_taken_as_resolved": "26%"}, "refractive index": {"bar": "missed, with an error in a change of 4.1% among films, against a bar of 3.5% and 19% for predicting no change", "least_change_taken_as_resolved": "7%"}, "dielectric constant κ": {"bar": "missed, with an error in a change of 37% (45% among films), against a bar of 15% and 90% for predicting no change", "least_change_taken_as_resolved": "57%"}, "Tauc gap": {"bar": "missed, with an error in a change of 23%, against a bar of 9% and 39% for predicting no change", "least_change_taken_as_resolved": "26%"}, "mean bond length": {"bar": "missed, with an error in a change of 2.7% among films, against a bar of 2% and 22% for predicting no change", "least_change_taken_as_resolved": "4%"}, "mean coordination number": {"bar": "missed, with an error in a change of 13% (15% among films), against a bar of 10% and 69% for predicting no change", "least_change_taken_as_resolved": "17%"}}}, "atoms_in_the_cell": {"Al": 10, "Hf": 30, "N": 22, "O": 42}, "density_g_per_cm3": 8.485, "youngs_modulus_gpa": 147.713, "mean_coordination": 5.6, "mean_bond_length_angstrom": 2.07, "formation_energy_ev_per_atom": -2.857, "bulk_modulus_gpa": 125.405, "shear_modulus_gpa": 56.652, "failures": [], "structure_from_the_learned_potential": {"cubic_cell_side_angstrom": 10.91, "positions_angstrom": {"Al": [[4.895, 5.336, 8.574], [10.641, 3.683, 5.458], [6.325, 2.353, 7.617], [4.675, 8.25, 9.649], [2.226, 9.786, 10.323], [8.203, 1.32, 1.308], [0.523, 3.759, 8.216], [2.067, 8.999, 5.377], [1.81, 10.857, 2.452], [8.162, 4.611, 5.248]], "Hf": [[3.648, 10.567, 7.739], [8.281, 4.655, 8.422], [9.322, 7.588, 8.983], [8.291, 0.928, 5.154], [10.42, 9.54, 3.846], [3.611, 5.795, 0.572], [1.437, 7.798, 1.741], [1.31, 1.34, 5.629], [9.093, 9.738, 0.245], [2.857, 2.967, 2.958], [9.562, 6.209, 3.211], [4.879, 7.889, 5.933], [4.516, 0.036, 4.213], [6.016, 3.557, 10.592], [5.135, 4.503, 5.739], [4.692, 8.659, 1.675], [8.859, 1.502, 9.035], [3.416, 2.56, 8.916], [7.285, 6.551, 0.154], [10.886, 9.875, 7.82], [8.583, 7.968, 5.994], [3.835, 0.779, 0.578], [6.296, 5.874, 3.066], [1.897, 7.056, 8.099], [0.764, 1.609, 10.725], [10.394, 2.525, 2.852], [7.033, 10.153, 7.902], [0.153, 5.151, 10.861], [6.433, 2.468, 3.132], [7.471, 9.437, 2.98]], "N": [[4.783, 2.007, 10.292], [9.707, 4.336, 3.978], [0.763, 10.209, 5.925], [9.379, 8.873, 2.196], [9.644, 0.979, 0.242], [4.086, 9.609, 10.735], [7.785, 1.068, 7.158], [6.254, 1.025, 4.585], [9.291, 5.808, 10.107], [7.32, 2.881, 9.139], [8.487, 1.767, 3.097], [1.314, 9.66, 0.991], [6.534, 5.398, 9.492], [3.354, 7.292, 2.033], [4.714, 3.534, 7.573], [7.903, 8.275, 10.267], [8.931, 9.319, 7.537], [1.996, 1.566, 1.472], [2.462, 0.659, 9.807], [3.749, 9.76, 5.786], [6.615, 4.167, 4.161], [8.584, 9.886, 4.697]], "O": [[5.265, 7.289, 0.088], [0.917, 5.404, 8.662], [0.202, 0.444, 3.211], [6.679, 8.651, 6.162], [5.005, 6.457, 4.508], [5.482, 9.248, 3.655], [1.094, 3.01, 4.084], [5.135, 8.989, 8.123], [2.629, 0.922, 4.135], [0.047, 6.228, 1.778], [5.317, 0.724, 7.839], [7.878, 6.393, 4.622], [10.769, 0.823, 8.578], [8.317, 6.61, 7.486], [8.091, 5.749, 1.934], [1.708, 6.599, 10.859], [10.795, 3.427, 1.035], [2.697, 1.325, 7.134], [3.833, 3.644, 4.557], [3.732, 6.823, 9.068], [5.522, 5.024, 1.369], [0.101, 7.756, 7.662], [2.135, 9.138, 8.624], [4.593, 1.918, 2.394], [6.605, 7.764, 2.104], [7.058, 2.629, 1.123], [5.048, 6.172, 6.994], [7.747, 10.808, 9.641], [10.487, 9.119, 9.836], [9.904, 3.379, 8.974], [10.184, 7.595, 4.675], [2.72, 4.454, 1.684], [1.542, 8.878, 3.643], [2.565, 7.477, 6.249], [9.492, 4.498, 6.552], [1.516, 3.177, 9.607], [3.661, 10.376, 2.355], [10.148, 1.897, 5.36], [7.327, 10.657, 1.441], [7.074, 3.972, 6.623], [4.014, 4.445, 9.937], [1.023, 3.295, 6.635]]}}, "structure_relaxed_by_dft": {"cubic_cell_side_angstrom": 10.893, "positions_angstrom": {"Al": [[4.899, 5.325, 8.542], [10.669, 3.683, 5.438], [6.302, 2.332, 7.621], [4.685, 8.225, 9.636], [2.203, 9.757, 10.314], [8.17, 1.324, 1.321], [0.478, 3.769, 8.192], [2.059, 8.988, 5.377], [1.82, 10.834, 2.468], [8.192, 4.621, 5.259]], "Hf": [[3.636, 10.545, 7.784], [8.265, 4.653, 8.423], [9.325, 7.577, 8.974], [8.278, 0.943, 5.154], [10.409, 9.526, 3.831], [3.608, 5.807, 0.516], [1.436, 7.778, 1.739], [1.321, 1.34, 5.615], [9.026, 9.728, 0.245], [2.854, 2.966, 2.903], [9.554, 6.209, 3.213], [4.879, 7.887, 5.896], [4.495, 0.019, 4.222], [5.986, 3.541, 10.573], [5.162, 4.502, 5.718], [4.688, 8.634, 1.685], [8.824, 1.501, 9.047], [3.389, 2.569, 8.873], [7.288, 6.547, 0.167], [10.878, 9.888, 7.825], [8.599, 7.963, 5.992], [3.825, 0.755, 0.559], [6.298, 5.844, 3.054], [1.891, 7.05, 8.081], [0.75, 1.613, 10.696], [10.376, 2.511, 2.854], [7.014, 10.12, 7.9], [0.152, 5.124, 10.837], [6.382, 2.477, 3.125], [7.436, 9.431, 3.01]], "N": [[4.749, 2.0, 10.248], [9.72, 4.339, 3.98], [0.752, 10.201, 5.913], [9.315, 8.835, 2.207], [9.609, 0.984, 0.246], [4.067, 9.582, 10.709], [7.762, 1.073, 7.157], [6.25, 0.993, 4.543], [9.264, 5.817, 10.111], [7.304, 2.885, 9.126], [8.459, 1.789, 3.097], [1.316, 9.653, 1.004], [6.523, 5.403, 9.485], [3.355, 7.261, 2.032], [4.733, 3.528, 7.554], [7.855, 8.277, 10.217], [8.927, 9.325, 7.527], [1.99, 1.555, 1.465], [2.447, 0.644, 9.753], [3.734, 9.751, 5.806], [6.668, 4.158, 4.169], [8.585, 9.883, 4.698]], "O": [[5.257, 7.275, 0.105], [0.881, 5.412, 8.646], [0.197, 0.457, 3.201], [6.688, 8.629, 6.174], [5.011, 6.412, 4.503], [5.442, 9.177, 3.709], [1.117, 3.016, 4.078], [5.12, 8.967, 8.107], [2.616, 0.9, 4.107], [0.051, 6.21, 1.77], [5.305, 0.723, 7.832], [7.89, 6.403, 4.615], [10.747, 0.863, 8.551], [8.337, 6.599, 7.474], [8.088, 5.73, 1.935], [1.695, 6.61, 10.827], [10.768, 3.41, 1.036], [2.726, 1.315, 7.1], [3.945, 3.559, 4.482], [3.72, 6.804, 9.083], [5.508, 5.0, 1.368], [0.099, 7.765, 7.651], [2.11, 9.11, 8.62], [4.575, 1.907, 2.332], [6.595, 7.744, 2.111], [7.015, 2.612, 1.12], [5.002, 6.171, 6.978], [7.71, 10.795, 9.647], [10.451, 9.129, 9.836], [9.882, 3.385, 9.027], [10.209, 7.592, 4.663], [2.702, 4.448, 1.623], [1.565, 8.901, 3.628], [2.559, 7.46, 6.233], [9.53, 4.469, 6.573], [1.499, 3.189, 9.585], [3.682, 10.356, 2.359], [10.143, 1.904, 5.34], [7.293, 10.64, 1.455], [7.083, 4.018, 6.628], [4.0, 4.432, 9.888], [1.045, 3.273, 6.639]]}}, "run_times": ["melt and quench on the learned potential PET-MAD-S 1.6 (with VASP's single points, to correct its pressure), 6 runs (96 to 104 atoms): 4,145 to 5,293 s each on 4 vCPUs (Intel Xeon).", "r²SCAN+rVV10 relaxation in VASP, 6 runs (96 to 104 atoms): 239 to 646 s each on 16 vCPUs (AMD EPYC, Intel Xeon).", "r²SCAN response to a field in VASP, 4 runs (96 to 104 atoms): 720 to 953 s each on 16 vCPUs (Intel Xeon).", "r²SCAN+rVV10 force constants in VASP, 4 runs (96 to 104 atoms): 452 to 934 s each on 16 vCPUs (Intel Xeon).", "r²SCAN+rVV10 elastic constants in VASP, 6 runs (96 to 104 atoms): 806 to 1,087 s each on 16 vCPUs (AMD EPYC, Intel Xeon).", "HSE06 levels in VASP, 4 runs (96 to 104 atoms): 183 to 299 s each on 16 vCPUs (AMD EPYC, Intel Xeon).", "r²SCAN optical spectrum in VASP, 4 runs (96 to 104 atoms): 418 to 773 s each on 16 vCPUs (AMD EPYC, Intel Xeon)."]}